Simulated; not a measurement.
{"formula": "Y6ZnAl5", "space_group": "Cmmm", "property": "relaxed structure and formation energy", "method": {"name": "r²SCAN", "program": "dft", "known_error": "On alloys and other crystals with few anions or none in our tests, it missed measured formation enthalpies by 0.05 eV per atom and volumes by 1.5% on average. Its competing phases and elements may have used any of our builds. Put on one zero, their energies agreed within 0.13 meV per atom in nine of ten, but about one magnetic run in fifty ended in another state."}, "notes": ["A learned potential took the relaxation's first steps, and DFT finished it. No distortion of lower symmetry was looked for, except any that an order of spins or orbitals brings, so the crystal may be unstable against one.", "The hull is built from a list of measured and predicted phases of these elements, in the same method. Most of those were relaxed by a learned potential and then loosely by DFT, which in a few left the potential's cell as it was.", "In our tests the cohesive energies of 22 transition metals missed by 0.4 eV per atom on average, and a compound carries its elements' errors in proportion.", "The states at the Fermi level are averaged over about 0.1 eV.", "A label such as Y1 counts that element's sites, in the structure's order.", "The formation energy is relative to hcp Y (ferromagnetic in r²SCAN, unlike the real metal; the moments lower that metal by about 40 meV per Y atom), hcp Zn and fcc Al.", "Our list of phases has no other structure of this formula, so none was compared."], "structure": {"cell": {"a": 5.089, "b": 15.275, "c": 7.188}, "sites": [["Y", "4k", 0, 0, 0.2466], ["Y", "8n", 0, 0.335, 0.2483], ["Zn", "2b", 0.5, 0, 0], ["Al", "2c", 0.5, 0, 0.5], ["Al", "4i", 0, 0.1665, 0], ["Al", "4j", 0, 0.1675, 0.5]], "relaxed_in": "r²SCAN", "before_relaxation": {"source": "a calculated one from the Alexandria database", "space_group": "Cmmm", "cell": {"a": 5.11, "b": 15.339, "c": 7.165}, "sites": [["Y", "4k", 0, 0, 0.247], ["Y", "8n", 0, 0.3347, 0.2486], ["Zn", "2b", 0.5, 0, 0], ["Al", "2c", 0.5, 0, 0.5], ["Al", "4i", 0, 0.1663, 0], ["Al", "4j", 0, 0.1673, 0.5]]}}, "values": {"formation_energy_eV_per_atom": -0.441, "energy_above_hull_meV_per_atom": 23, "cohesive_energy_eV_per_atom": 4.12, "band_gap_eV": 0.0, "states_at_fermi_level_per_eV_per_atom": 0.35, "unenhanced_sommerfeld_coefficient_mJ_per_K2_per_mol_of_atoms": 0.83, "density_g_per_cm3": 4.36, "volume_Å3_per_atom": 23.28, "magnetic_order": "none", "dimensions_of_bonding": 3, "is_polar": false, "nearest_neighbours_Å": {"Y–Zn": 3.09, "Y–Al": 3.1}, "neighbours": {"Y1": "6 Al (2 at 3.10, 2 at 3.13 and 2 at 3.14 Å), 2 Zn at 3.10 Å and 6 Y (1 at 3.55, 4 at 3.58 and 1 at 3.64 Å)", "Y2": "1 Zn at 3.09 Å, 7 Al at 3.10 to 3.13 Å and 6 Y at 3.57 to 3.64 Å", "Zn": "8 Y (4 at 3.09 and 4 at 3.10 Å) [cube]", "Al1": "8 Y (4 at 3.10 and 4 at 3.13 Å)", "Al2": "8 Y (2 at 3.10, 4 at 3.11 and 2 at 3.13 Å)", "Al3": "8 Y (4 at 3.12, 2 at 3.13 and 2 at 3.14 Å)"}, "shortest_distances_of_other_pairs_Å": {"Al–Al": 3.58, "Zn–Al": 3.59}, "lowest_mixture_of_other_formulas": [{"formula": "YAl", "space_group": "Pbcm", "share_of_atoms": 0.833, "formation_energy_eV_per_atom": -0.479, "structure_is_by_analogy": true}, {"formula": "YZn", "space_group": "Pm-3m", "share_of_atoms": 0.167, "formation_energy_eV_per_atom": -0.386}], "energy_above_that_mixture_meV_per_atom": 23}, "notes_on_the_results": {"notes": ["The relaxed crystal is itself among the listed phases, one from Alexandria.", "No lower state came from starting with parallel spins."]}, "run_times": {"relaxation_and_ground_state": ["The learned potential PET-MAD, first guess at the structure, which DFT may not use (12 atoms): 15 s on 4 vCPUs (AMD EPYC).", "r²SCAN single point, 4 runs (12 atoms): from 12 s (144 k-points, light settings) to 18 s (144 k-points, spin-polarised, light settings) on 4 vCPUs (AMD EPYC), summing to 65 s.", "r²SCAN single point (12 atoms, 320 k-points): 10 s on 16 vCPUs (AMD EPYC).", "r²SCAN relaxation (12 atoms, 144 k-points, 4 steps): 10 s on 16 vCPUs (AMD EPYC).", "r²SCAN single point with band energies (12 atoms, 160 k-points, bands at 152 k-points): 13 s on 16 vCPUs (AMD EPYC).", "Together these used 14 vCPU-minutes."]}}